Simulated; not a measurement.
{"formula": "NaSi17", "space_group": "Fd-3m", "property": "band gap", "method": {"name": "HSE06, without phonons or spin–orbit coupling", "program": "dft", "known_error": "In our tests HSE06 closed several narrow gaps, of up to 0.3 eV, and an optical one of 0.75 eV. A zero can also be false where the real crystal has a lower symmetry."}, "values": {"band_gap_eV": 0.0}, "structure": {"origin_choice": 2, "cell": {"a": 14.663}, "sites": [["Na", "8a", 0.125, 0.125, 0.125], ["Si", "8b", 0.375, 0.375, 0.375], ["Si", "32e", 0.2828, 0.2828, 0.2828], ["Si", "96g", 0.0672, 0.0672, 0.8708]], "relaxed_in": "r²SCAN", "starting_structure": "a calculated one from the Open Quantum Materials Database"}, "ground_state": {"method": "r²SCAN", "program": "dft", "energy_above_hull_meV_per_atom": 63, "band_gap_eV": 0.0, "magnetic_order": "none"}, "notes_on_the_results": {"notes": ["The remaining notes are on the crystal's structure and ground state.", "The ground state's Fermi level lies about 0.3 eV above a gap of about 1.2 eV, with 2 electrons between them for every 36 atoms."]}, "run_times": {"this_property": ["HSE06 single point with band energies (36 atoms, 3×3×3 k-mesh, bands at 5 k-points): 61 s on 16 vCPUs (Intel Xeon)."]}}